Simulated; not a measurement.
{"formula": "Mg2AsPO7", "space_group": "Cm", "property": "Seebeck coefficient against doping and temperature", "of": {"carriers": "electrons"}, "method": {"name": "Boltzmann equation at a constant relaxation time, on HSE06's bands with spin–orbit coupling, as our own script fitted them to its levels and r²SCAN's", "program": "The DFT code and BoltzTraP2 26.3.1", "known_error": "In our only tests with gaps over 1 eV in r²SCAN, on three oxides and TiCoSb, whose gaps reach 2.2 eV, it fell short of all 14 measured coefficients, typically by a third."}, "notes": ["BoltzTraP2 interpolated the bands from 202 k-points that symmetry leaves distinct, and misses further points near the edges by about 1 meV.", "Each mass is that of one parabolic band with as many electrons and the same conductivity or Seebeck coefficient.", "The values without an axis are for grains of all orientations side by side. In so low a symmetry the axes are the conductivity's principal ones, which are found anew at each doping and temperature.", "While one sign of carrier conducts, the coefficient depends on how the relaxation time changes with energy, and not on its length. The second set of values has scattering in proportion to the density of states, which in doped crystals missed measurements by more, nearly always falling short, and sometimes had the wrong sign.", "The highest power factor is sought among the dopings of 10¹⁷ to 10²¹ per cm³ that give the coefficient the carriers' own sign, and leave the Fermi level within 0.5 eV of the gap.", "Doping only moves the Fermi level in the static crystal's bands, which is crude at 10²¹ per cm³. Phonon drag and polarons are left out, and whether the crystal can be so doped or so heated isn't calculated.", "The remaining notes are on the crystal's structure and ground state.", "The gap in r²SCAN is typically 20 to 30% too narrow, by our tests."], "caution": "Some of these results are doubtful; see the notes after them.", "values": {"net_doping_per_cm3": [1e+18, 1e+19, 1e+20, 1e+21], "seebeck_coefficient_microvolt_per_K": {"300 K": [-400, -209, -67, null], "600 K": [-491, -296, -123, null], "900 K": [-545, -348, -165, null]}, "seebeck_coefficient_with_scattering_by_density_of_states_microvolt_per_K": {"300 K": [-350, -166, -42, null], "600 K": [-440, -247, -84, null], "900 K": [-492, -296, -118, null]}, "seebeck_coefficient_by_axis_microvolt_per_K": {"best conducting": {"300 K": [-401, -210, -68, null], "600 K": [-492, -296, -124, null], "900 K": [-546, -350, -166, null]}, "second": {"300 K": [-400, -209, -67, null], "600 K": [-490, -295, -122, null], "900 K": [-544, -348, -164, null]}, "third": {"300 K": [-399, -209, -67, null], "600 K": [-490, -295, -122, null], "900 K": [-544, -348, -164, null]}}, "conductivity_over_relaxation_time_1e18_per_ohm_m_s": {"300 K": [0.057, 0.57, 5.3, null], "600 K": [0.055, 0.54, 5.2, null], "900 K": [0.053, 0.52, 5.0, null]}, "conductivity_over_relaxation_time_by_axis_1e18_per_ohm_m_s": {"best conducting": {"300 K": [0.062, 0.62, 5.9, null], "600 K": [0.06, 0.6, 5.7, null], "900 K": [0.058, 0.58, 5.6, null]}, "second": {"300 K": [0.055, 0.55, 5.1, null], "600 K": [0.053, 0.53, 5.0, null], "900 K": [0.051, 0.51, 4.9, null]}, "third": {"300 K": [0.054, 0.53, 5.0, null], "600 K": [0.051, 0.51, 4.9, null], "900 K": [0.049, 0.49, 4.7, null]}}, "fermi_level_above_the_conduction_band_bottom_eV": {"300 K": [-0.06, 0.01, 0.15, null], "600 K": [-0.17, -0.04, 0.14, null], "900 K": [-0.3, -0.12, 0.11, null]}, "conductivity_mass_in_electron_masses": {"300 K": [0.49, 0.5, 0.53, null], "600 K": [0.52, 0.52, 0.54, null], "900 K": [0.54, 0.54, 0.56, null]}, "seebeck_mass_in_electron_masses": {"300 K": [0.48, 0.48, 0.5, null], "600 K": [0.49, 0.49, 0.5, null], "900 K": [0.5, 0.5, 0.5, null]}, "highest_power_factor_over_relaxation_time_1e10_W_per_m_K2_s": {"300 K": 2.9, "600 K": 7.9, "900 K": 14}, "doping_at_that_power_factor_per_cm3": {"300 K": 3e+19, "600 K": 8e+19, "900 K": 1e+20}, "seebeck_coefficient_at_that_power_factor_microvolt_per_K": {"300 K": -130, "600 K": -135, "900 K": -139}, "gap_of_these_bands_eV": 6.23}, "structure": {"cell": {"a": 6.47, "b": 8.403, "c": 4.658, "beta": 103.44}, "sites": [["Mg", "4b", 0, 0.1895, 0], ["As", "2a", 0.2641, 0, 0.6014], ["P", "2a", 0.7204, 0, 0.4131], ["O", "2a", 0.1172, 0, 0.2572], ["O", "2a", 0.5204, 0, 0.5487], ["O", "2a", 0.8999, 0, 0.6963], ["O", "4b", 0.2201, 0.35, 0.2286], ["O", "4b", 0.2612, 0.1672, 0.7937]], "relaxed_in": "r²SCAN", "starting_structure": "a calculated one from the Open Quantum Materials Database"}, "ground_state": {"method": "r²SCAN", "program": "dft", "energy_above_hull_meV_per_atom": 7, "magnetic_order": "none"}, "notes_on_the_results": {"notes": ["The bands are r²SCAN's, corrected by a fit to HSE06's own levels at 59 k-points. Near the edges the fit misses a point that is left out of it by about 2 meV, on average.", "The bands have a gap of 6.23 eV, against a gap of 4.99 eV in r²SCAN with spin–orbit coupling.", "Within 0.3 eV of their bottom, the conduction bands have minima at Γ (one valley).", "A null Seebeck coefficient at one doping is where the Fermi level would lie over 0.5 eV beyond the gap, which wasn't calculated."]}, "run_times": {"this_property": ["r²SCAN+SOC single point with band energies, 4 runs (11 atoms, 80 k-points): from 5 s (bands at 14 k-points) to 17 s (bands at 105 k-points) on 16 vCPUs (AMD EPYC), summing to 46 s.", "Gaussian-process model of a hybrid's correction to the bands, 3 runs: 2 s each on 4 vCPUs (AMD EPYC), summing to 6 s.", "HSE06+SOC single point with band energies, 2 runs (11 atoms, 36 k-points, light settings): 98 s (bands at 25 k-points) and 2.0 min (bands at 20 k-points) on 16 vCPUs (Intel Xeon).", "BoltzTraP2, band interpolation and Boltzmann transport (11 atoms, 12 bands, 202 irreducible k-points): 8 s on 4 vCPUs (AMD EPYC).", "BoltzTraP2, band interpolation and search for valleys (11 atoms, 12 bands, 202 irreducible k-points): 3 s on 4 vCPUs (AMD EPYC).", "Together these used 71 vCPU-minutes."]}}